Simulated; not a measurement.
{"film": "amorphous In–Ga–Zn oxide (In:Ga:Zn = 4:1:1)", "defect": "one added H", "method": "Plane-wave PAW DFT in VASP 6.6.1, with the potentials In_d, Ga_d_GW, Zn, O and H, at 450 eV, in a periodic amorphous cell of about 72 metal atoms, made self-consistent at the one k-point (¼, ¼, ¼). Each run begins with a rough one in PBEsol, which in a charged cell gives a BRMIX warning, as it starts from neutral atoms. Every run is a single point at a structure that r²SCAN relaxed in our DFT code, in a cell that a learned potential had quenched. A defect's structure is a minimum from a search about one site. It needn't be the lowest there, nor its charge the stable one. The cell has one defect for about 100 O, and a uniform background cancels any charge. Its O are matched to the perfect film's by the least movement, which also names any vacant site, and a distance from the defect is from the nearest of that site and its H. r²SCAN and LAK are meta-GGAs, and HSE06 is a screened hybrid. A shift is a core electron's binding energy, as XPS sees it, less its element's mean in the perfect cell. An initial-state shift has no hole, and is that of the depth of r²SCAN's 1s level, for the metals too. A shift with the hole comes from the cost in total energy of taking an electron from one atom's O 1s, In 3d, Ga 2p or Zn 2p shell and out of the cell, while the valence electrons relax, without spin, and the atoms and the other core electrons are held. That cost less the 1s level's depth is set against its mean over eight O, or two atoms of that metal, drawn at random from the perfect cell, and the difference is added to the initial-state shift. A defect's cell is aligned with the perfect one on the levels of the half of the atoms that lie furthest from the defect. The atoms described are any hydroxyl's O, the nearest metal to any H on metal and, where electrons are trapped, the nearby metal or pair of metals whose spheres gain most s electrons in r²SCAN. Beside an H, those must also match the metals that hold the electrons in our DFT code. If that leaves no O or no metal, the most changed one is added, which is that within 4 Å whose 1s level the defect moves most, up or down. In, Ga and Zn count as bonded to O within 2.65, 2.35 and 2.5 Å, and to H within 2.45, 2.2 and 2.25, and H to O within 1.3.", "film's_making": "The film is modelled by 7 cubic, periodic and stoichiometric cells of 174 atoms, with no surface and no hydrogen of their own. A learned potential cooled each from a melt, at 10 K/ps from 1,900 to 700 K, at no pressure. 1 more of this film's cells was dropped for beginning to crystallise. r²SCAN relaxed the cells to zero pressure, though a cube keeps a shear stress of about 1 GPa, and aged them: it put a vacancy (neutral, and +2) or a proton at each O, or a hydride beside each metal atom, relaxed, undid that and relaxed again, and kept any form that was over 0.04 eV lower with no O–O or metal–metal bond. A wider search can still find lower ones. A sputtered or ALD film isn't made so, and its structure may differ.", "known_errors": "An initial-state shift can have the wrong sign beside a defect: in our first 450 or so defects, r²SCAN's hole added 0.4 to 1.0 eV at a hydroxyl, and took 0.3 to 1.0 eV from a metal with trapped electrons, 0.2 ± 0.1 from a hydride's metal and 0.1 ± 0.2 from an O beside a vacancy. Beside a charged defect that was alone, with no free carriers, the shifts would be roughly 0.2 eV higher for each positive charge and lower for each negative one, which can be 100% of them, and that isn't added. The few drawn atoms leave the zero of the shifts with a hole unsure by about 0.04 eV, or 8% of a shift of 0.5 eV. In five defects' cells, a cutoff of 600 eV or four k-points moved r²SCAN's shifts by at most 0.01 eV, or 2% of their mean size. Between gases, such shifts were within about 5% of those of PySCF with all electrons, though each metal had only two or three gases. No larger cell was tried, and no second code has repeated a film.", "lab_check": "Against hydroxyls' measured O 1s shifts in eight crystalline hydroxides and oxyhydroxides, r²SCAN's were 14% (0.16 eV) off on average, mostly too small, which passes our bar of 25%. LAK's and HSE06's were 12% off. In amorphous InGaZnO₄, ZnGa₂O₄ and ZnAl₂O₄, seven separations of O 1s from a metal's line, less the same in that metal's own oxide, were 92% (0.23 eV) off in r²SCAN, which misses that bar, though the sources themselves scatter by 0.1 to 0.3 eV. The shifts of metal–metal bonds in GaSe and InSe had the right sign and were 33% too small, but are too few for a test. No shift at a vacancy or a hydride was checked.", "series": "XPS shifts: added H atoms in amorphous In–Ga–Zn oxide (In:Ga:Zn = 4:1:1)", "cell": {"name": "cell 1, site 140", "atoms_with_no_defect": "In48 Ga12 Zn12 O102", "side_Å": 13.16, "film's_density_g/cm³": 6.37}, "charge": "−1", "hydrogen_is": "a hydroxyl", "atoms_within_4_Å_of_the_defect_or_described_below,_by_their_numbers_in_this_cell,_xyz_in_Å": "H 174: 0.00 0.00 0.00; O 121: -0.82 -0.02 -0.52; O 88: 0.68 0.86 1.63; O 162: 0.67 -2.25 -0.46; Zn 69: -0.67 -1.11 -2.09; In 17: -2.68 -0.66 0.59; In 42: -0.98 2.20 1.51; O 112: 1.86 2.08 -0.71; Ga 51: -0.02 -0.22 2.98; O 96: -1.82 0.27 2.42; Ga 50: -0.04 -2.88 1.10; O 81: -2.73 1.64 0.08; O 80: 0.59 0.07 -3.21; O 140: 0.60 -1.92 2.58; In 39: 0.91 2.14 -2.49; Zn 67: -2.53 1.42 -1.81; O 160: -1.86 -2.67 1.36; In 7: 3.37 0.69 -0.87; Ga 48: 2.40 -2.67 -0.78; O 84: -0.44 3.78 0.28; O 164: -2.23 -0.07 -3.10; In 34: 2.37 1.82 2.49; O 86: -1.10 2.38 -2.90; O 169: 3.71 -1.32 -0.51; Zn 62: -3.87 -1.67 -1.49", "about_this_form": ["In r²SCAN this form's highest filled level lies over the conduction edge or within 0.3 eV of it, so in a larger cell the band may take its electrons.", "Its H is bonded as at charge +1, and metals nearby trap the two further electrons. Except in Ga-rich films with no In, such forms nearly always lie over their site's form at +1 in HSE06, even with the Fermi level at the conduction edge."], "atoms": [{"line": "O 1s of atom 121", "is": "a hydroxyl's O", "neighbours_(and_how_many_O_each_metal_has)": "Zn at 1.92 Å (5 O), In at 2.26 Å (5 O); H at 0.974 Å", "from_the_defect_Å": 0.97, "in_the_perfect_film": "Zn at 1.93 Å (4 O), Zn at 1.94 Å (4 O), In at 2.01 Å (5 O), Zn at 2.16 Å (5 O)", "moved_from_there_Å": 1.75, "initial-state_shift_in_r²SCAN_eV": -0.11, "of_which_the_change_from_the_perfect_film_eV": -0.03, "shift_with_the_hole_eV": {"r²SCAN": 0.5, "LAK": 0.59, "HSE06": 0.42}}, {"line": "Zn 2p of atom 62", "is": "a metal with a share of the trapped electrons", "neighbours": "O at 1.88 and 1.94 Å; nearest metal In at 2.60 Å", "from_the_defect_Å": 4.47, "in_the_perfect_film": "O at 1.87, 1.94, 1.99 and 2.19 Å; nearest metal Zn at 2.94 Å", "moved_from_there_Å": 0.9, "s_electrons_gained_in_r²SCAN": 0.13, "initial-state_shift_in_r²SCAN_eV": 0.79, "of_which_the_change_from_the_perfect_film_eV": 1.03, "shift_with_the_hole_eV": {"r²SCAN": -0.05, "LAK": -0.12, "HSE06": -0.11}}, {"line": "In 3d of atom 17", "is": "a metal with a share of the trapped electrons", "neighbours": "O at 2.22, 2.26, 2.30, 2.34 and 2.35 Å; nearest metal Zn at 2.60 Å", "from_the_defect_Å": 2.82, "in_the_perfect_film": "O at 2.01, 2.11, 2.12, 2.20 and 2.25 Å; nearest metal In at 3.16 Å", "moved_from_there_Å": 0.35, "s_electrons_gained_in_r²SCAN": 0.09, "initial-state_shift_in_r²SCAN_eV": 0.14, "of_which_the_change_from_the_perfect_film_eV": -0.04, "shift_with_the_hole_eV": {"r²SCAN": -0.47, "LAK": -0.45, "HSE06": -0.58}}], "other_atoms_within_4_Å": {"columns": "the atom (and its neighbours), its distance from the defect in Å, its initial-state shift in r²SCAN, and the change in that from the perfect film, in eV", "rows": ["O 88 (In2Ga) 1.96 -0.31 0.13", "O 162 (Ga2Zn) 2.39 -0.41 -0.68", "Zn 69 (5 O, was 4 O) 2.46 -0.22 0.06", "In 42 (6 O) 2.84 0.00 0.15", "O 112 (In3) 2.88 -0.10 0.11", "Ga 51 (4 O, was 5 O) 2.98 0.15 0.03", "O 96 (In3Ga) 3.04 0.24 0.03", "Ga 50 (4 O) 3.08 -0.30 -0.14", "O 81 (In3Zn) 3.18 -0.16 -0.24", "O 80 (In2GaZn, was InGaZn) 3.27 0.25 0.10", "O 140 (InGa2) 3.27 0.19 0.04", "In 39 (5 O, was 4 O) 3.41 -0.04 0.00", "Zn 67 (4 O, was 5 O) 3.42 0.06 0.13", "O 160 (In3Ga) 3.53 0.08 -0.12", "In 7 (5 O) 3.55 0.32 -0.02", "Ga 48 (4 O) 3.68 -0.15 -0.22", "O 84 (In3) 3.81 -0.44 0.17", "O 164 (In2Zn2, was In2Zn) 3.82 -0.39 0.58", "In 34 (6 O) 3.89 -0.18 -0.11", "O 86 (In3Zn) 3.91 0.28 0.13", "O 169 (In2Ga) 3.97 0.34 -0.07"]}, "initial-state_shifts_in_r²SCAN_of_the_cell's_101_O_other_than_a_hydroxyl's": {"mean_change_from_the_perfect_film_of_the_12_within_4_Å_eV": 0.01, "greatest_eV": {"here": 0.88, "at_the_same_sites_in_the_perfect_film": 0.9}, "number_over_+0.8_eV": {"here": 1, "at_the_same_sites_in_the_perfect_film": 1}}, "rough_addition_to_the_shifts_beside_the_defect_if_it_were_alone,_with_no_background_or_free_carriers,_as_a_point_charge_in_the_film's_calculated_static_permittivity_eV": -0.19, "mean_seconds_for_one_hole_on_16_vCPUs,_with_the_last_two_starting_from_r²SCAN's_orbitals": {"the start in PBEsol": 341, "r²SCAN": 400, "LAK": 456, "HSE06": 2927}, "run_times": ["r²SCAN ground state, with core levels and field gradients, in VASP, 2 runs (174 to 175 atoms): 475 to 743 s each on 16 vCPUs (AMD EPYC, Intel Xeon).", "single points with a core hole in r²SCAN, then LAK, then HSE06, in VASP, 3 runs (175 atoms): 3,902 to 4,268 s each on 16 vCPUs (AMD EPYC).", "LAK ground state, with core levels and field gradients, in VASP (175 atoms): 884 s on 16 vCPUs (AMD EPYC).", "HSE06 ground state, with core levels and field gradients, in VASP (175 atoms): 2,389 s on 16 vCPUs (AMD EPYC)."]}